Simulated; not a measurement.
{"material": "A free film of monoclinic (P2₁/c) HfO2 with (001) faces, 6 layers of cations thick, in a 2×1 cell, at its crystal's own lattice, bare, doped with 1 × (1 N for O and 1 F for O) in the cell", "series": ["A free film of HfO2, 6 layers of cations thick, with 4 in each, at its crystal's own lattice, doped with 1 × (1 N for O and 1 F for O) in the cell. What changes is the phase and its face.", "A free film of monoclinic (P2₁/c) HfO2 with (001) faces, 6 layers of cations thick, in a 2×1 cell, at its crystal's own lattice, bare, doped with 1 × (a dopant's neutral group) in the cell. What changes is the dopant.", "A free film of a compound in the phase monoclinic (P2₁/c) with (001) faces, 6 layers of cations thick, in a 2×1 cell, at its crystal's own lattice, bare, doped with 1 × (1 N for O and 1 F for O) in the cell. What changes is the compound."], "method": "Plane-wave PAW DFT in VASP 6.6.1, with static nuclei and a 600 eV cutoff, on a neutral periodic film of Hf24O46NF with 14 Å of vacuum and a dipole correction. It was cut from the crystal's r²SCAN+rVV10 structure (indexed on a cell of 5.087, 5.183 and 5.249 Å at 90.0°, 99.3° and 90.0°), with a face of 10.174 × 5.183 Å at 90.0°. Energies are on a 1×2 k-mesh that is shifted off Γ. Levels are on a 1×2 one with Γ, which can miss a band's edge, and so are HSE06's energies, as differences from r²SCAN+rVV10's. One-shot HSE06 is HSE06's energy and levels on r²SCAN+rVV10's orbitals, without self-consistency. There is no vibrational energy, substrate or electrode. The cell has 24 cation sites, 4 in each layer, so the dopants aren't dilute. At each depth the learned potential PET-MAD, with an electrostatic term of ours, searched their sites and surroundings, from the undoped film's r²SCAN+rVV10 structure. The dopants stay in the named layers of cations, or for an anion beside them, and anything that only balances their charge may lie about a layer further. The middle is only 2 layers under a face's, so it isn't the bulk. It is both central layers, which dopants may share, so the sign of the vacuum's step there can depend on which the search took. r²SCAN+rVV10 relaxed the lowest few, with every atom free and steps from PET-MAD, and the other functionals' values are single points on the lowest that keeps the phase, or failing that the lowest. For the solution energy the undoped film takes up 1 HF and 1 NH3 and gives off 2 H2O, with molecules as free ones at 0 K. By our own mark, a doped film keeps its phase if the bonds of the half of its cations that lie furthest from the dopants are, as vectors, within 0.16 Å of the undoped film's on average.", "known_errors": ["r²SCAN+rVV10's segregation energies, against 4 estimated from annealed surfaces (Y in ZrO2 and Al2O3, Ca in MgO and Mg in Al2O3): 143% off on average (our mark is 50%), and 3 are too large in size; 4 of 4 have the right sign. This missed our marks. Their trends across dopants, and the solution energies, are unchecked.", "The crystals' ionisation energies in HSE06, one-shot or self-consistent, against 9 from photoemission on oxides and GaN: 7% off on average (our mark is 10%), and 3 are too large in size; the changes between them are 71% off (mark 50%), and 24 of 27 go the right way. This missed our marks.", "A search with twice the effort, from another seed, found a lower form, by over 0.05 eV a cell, in 3 of 35 of the dopants' depths that keep their phase. The largest gain was 1.05 eV a cell, or 70% of their mean solution energy.", "In PBEsol, Quantum ESPRESSO's energies for each area differ from VASP's by 1.1% on average, in 82 of our bare films.", "On average over the 348 of our bare HfO2 films that had both, one-shot HSE06 differs from self-consistent HSE06 by 0.3% in the energy for each area, +0.05 eV (+0.6%) in the ionisation energy and +0.13 eV (+2.5%) in the gap.", "Another code, our DFT code, with its own PAW files, puts the polar, antipolar and tetragonal crystals' r²SCAN+rVV10 energies over the monoclinic's within 2.1 meV per cation of VASP's, and within 3.5%.", "A dopant's own empty level may be further off. One-shot gaps are wider than self-consistent ones by 10% in TiO2, 32% in CeO2, and within 5% of them in our other compounds that had both.", "A doped film often has several nearly tied forms, and which is lowest can change the vacuum's step by 1 eV, or as much as its whole size."], "thickness_at_the_crystal's_density_nm": 1.55, "segregation_energy_eV_per_N": {"about": "The film's energy with the dopants there, over that with them in its middle.", "in the top layer": {"r²SCAN+rVV10": -0.921, "r²SCAN": -0.898, "PBEsol": -0.903, "LDA": -0.928, "one-shot HSE06": -0.965, "methods_agree_on_the_sign": "yes"}, "in the second layer": {"r²SCAN+rVV10": -0.034, "r²SCAN": -0.031, "PBEsol": -0.033, "LDA": -0.029, "one-shot HSE06": -0.036, "methods_agree_on_the_sign": "too close to tell"}}, "about_the_edges": "Against the vacuum beside each face. The film's own edges are its last filled and first empty levels, wherever in the film they lie.", "the_undoped_film's_own_edges_eV": {"r²SCAN+rVV10": {"top": {"ionisation_energy": 7.4, "electron_affinity": 3.22}, "bottom": {"ionisation_energy": 7.4, "electron_affinity": 3.22}, "gap": 4.18}, "one-shot HSE06": {"top": {"ionisation_energy": 8.17, "electron_affinity": 2.78}, "bottom": {"ionisation_energy": 8.17, "electron_affinity": 2.78}, "gap": 5.39}}, "about_the_sites": "Coordinations are Hoppe's effective ones, with their weighted bond lengths, and charges are Bader's.", "with_the_dopants": {"in the top layer": {"search": "PET-MAD relaxed 576 starts, of which 0 left the phase, and r²SCAN+rVV10 relaxed 3. Of PET-MAD's starts, 4 came from the forms that like dopants or hosts take. The others ended +0.02 and +0.07 eV from this one.", "r²SCAN+rVV10_change_in_the_bonds_far_from_them_A": 0.01, "that_change_in_each_layer_from_the_top_A": [0.16, 0.07, 0.03, 0.01, 0.01, 0.0], "solution_energy_eV_per_N": {"r²SCAN+rVV10": 1.064, "r²SCAN": 1.074, "PBEsol": 0.926, "LDA": 0.932, "one-shot HSE06": 0.905, "methods_agree_on_the_sign": "yes"}, "change_from_the_undoped_film_in_the_top's_vacuum_over_the_bottom's_eV": {"PBEsol": -0.48, "LDA": -0.48}, "the_film's_own_edges_eV": {"r²SCAN+rVV10": {"top": {"ionisation_energy": 6.85, "electron_affinity": 2.92}, "bottom": {"ionisation_energy": 7.37, "electron_affinity": 3.44}, "gap": 3.93}, "one-shot HSE06": {"top": {"ionisation_energy": 7.45, "electron_affinity": 2.51}, "bottom": {"ionisation_energy": 7.97, "electron_affinity": 3.02}, "gap": 4.94}}, "r²SCAN+rVV10_sites": [{"what": "N", "depth_under_the_top_layer_A": 1.03, "as": "1 N on 4 cations at 2.17 Å, -1.72 e"}, {"what": "F", "depth_under_the_top_layer_A": -0.74, "distances_to_those_before_A": [3.35], "as": "1 F on 2 cations at 2.24 Å, -0.81 e"}]}, "in the second layer": {"search": "PET-MAD relaxed 585 starts, of which 1 left the phase, and r²SCAN+rVV10 relaxed 3. Of PET-MAD's starts, 3 came from the forms that like dopants or hosts take. The others ended +0.08 and +0.13 eV from this one.", "r²SCAN+rVV10_change_in_the_bonds_far_from_them_A": 0.01, "that_change_in_each_layer_from_the_top_A": [0.08, 0.13, 0.04, 0.01, 0.0, 0.0], "solution_energy_eV_per_N": {"r²SCAN+rVV10": 1.951, "r²SCAN": 1.941, "PBEsol": 1.796, "LDA": 1.831, "one-shot HSE06": 1.834, "methods_agree_on_the_sign": "yes"}, "change_from_the_undoped_film_in_the_top's_vacuum_over_the_bottom's_eV": {"PBEsol": -0.39, "LDA": -0.39}, "the_film's_own_edges_eV": {"r²SCAN+rVV10": {"top": {"ionisation_energy": 6.97, "electron_affinity": 3.19}, "bottom": {"ionisation_energy": 7.4, "electron_affinity": 3.62}, "gap": 3.78}, "one-shot HSE06": {"top": {"ionisation_energy": 7.74, "electron_affinity": 2.76}, "bottom": {"ionisation_energy": 8.17, "electron_affinity": 3.19}, "gap": 4.98}}, "r²SCAN+rVV10_sites": [{"what": "N", "depth_under_the_top_layer_A": 4.08, "as": "1 N on 4 cations at 2.12 Å, -1.68 e"}, {"what": "F", "depth_under_the_top_layer_A": 2.11, "distances_to_those_before_A": [3.74], "as": "1 F on 3 cations at 2.24 Å, -0.80 e"}]}, "in the middle": {"search": "PET-MAD relaxed 593 starts, of which 1 left the phase, and r²SCAN+rVV10 relaxed 3. Of PET-MAD's starts, 3 came from the forms that like dopants or hosts take. The others ended +0.03 and +0.08 eV from this one.", "r²SCAN+rVV10_change_in_the_bonds_far_from_them_A": 0.02, "that_change_in_each_layer_from_the_top_A": [0.02, 0.06, 0.12, 0.04, 0.02, 0.01], "solution_energy_eV_per_N": {"r²SCAN+rVV10": 1.985, "r²SCAN": 1.972, "PBEsol": 1.829, "LDA": 1.86, "one-shot HSE06": 1.87, "methods_agree_on_the_sign": "yes"}, "change_from_the_undoped_film_in_the_top's_vacuum_over_the_bottom's_eV": {"PBEsol": -0.42, "LDA": -0.41}, "the_film's_own_edges_eV": {"r²SCAN+rVV10": {"top": {"ionisation_energy": 6.95, "electron_affinity": 3.2}, "bottom": {"ionisation_energy": 7.41, "electron_affinity": 3.66}, "gap": 3.75}, "one-shot HSE06": {"top": {"ionisation_energy": 7.72, "electron_affinity": 2.76}, "bottom": {"ionisation_energy": 8.18, "electron_affinity": 3.22}, "gap": 4.96}}, "r²SCAN+rVV10_sites": [{"what": "F", "depth_under_the_top_layer_A": 4.72, "as": "1 F on 3 cations at 2.22 Å, -0.80 e"}, {"what": "N", "depth_under_the_top_layer_A": 6.69, "distances_to_those_before_A": [3.74], "as": "1 N on 4 cations at 2.12 Å, -1.68 e"}]}}, "r²SCAN+rVV10_structure_with_the_dopants_in_the_top_layer": {"cell_A": [[10.174, 0.0, 0.0], [0.0, 5.183, 0.0], [0.0, 0.0, 29.2]], "fractional_positions": {"O": "0.1780 0.7065 0.7603; 0.6859 0.7278 0.7599; 0.9651 0.1957 0.7499; 0.4238 0.6988 0.7051; 0.9259 0.7054 0.7015; 0.2288 0.2548 0.6909; 0.1924 0.7677 0.6722; 0.6851 0.7504 0.6714; 0.4949 0.3142 0.6557; 0.0050 0.3236 0.6535; 0.4560 0.8187 0.6158; 0.9553 0.8190 0.6142; 0.2712 0.2542 0.5956; 0.7736 0.2523 0.5934; 0.7263 0.7403 0.5842; 0.2271 0.7408 0.5841; 0.5423 0.1833 0.5648; 0.0443 0.1731 0.5623; 0.4972 0.6785 0.5258; 0.9960 0.6723 0.5257; 0.3149 0.2418 0.5051; 0.8143 0.2413 0.5041; 0.2681 0.7544 0.4948; 0.7679 0.7538 0.4945; 0.5848 0.3195 0.4741; 0.0872 0.3242 0.4732; 0.0382 0.8228 0.4362; 0.5390 0.8197 0.4359; 0.3553 0.2577 0.4156; 0.8553 0.2575 0.4152; 0.3101 0.7451 0.4040; 0.8102 0.7451 0.4038; 0.6256 0.1805 0.3849; 0.1266 0.1782 0.3847; 0.0807 0.6759 0.3451; 0.5812 0.6777 0.3449; 0.3892 0.2317 0.3277; 0.8892 0.2315 0.3275; 0.3537 0.7455 0.3103; 0.8537 0.7455 0.3101; 0.1563 0.2965 0.2966; 0.6561 0.2962 0.2965; 0.1241 0.8026 0.2514; 0.6240 0.8025 0.2513; 0.3976 0.2901 0.2398; 0.8976 0.2901 0.2397", "F": "0.4534 0.1985 0.7481", "Hf": "0.8121 0.9690 0.7285; 0.2933 0.9391 0.7270; 0.0706 0.4649 0.7192; 0.5922 0.4932 0.7158; 0.3388 0.5403 0.6409; 0.8356 0.5321 0.6406; 0.6205 0.0501 0.6289; 0.1151 0.0410 0.6261; 0.3804 0.9563 0.5523; 0.8776 0.9529 0.5511; 0.6615 0.4566 0.5373; 0.1617 0.4573 0.5372; 0.4211 0.5411 0.4621; 0.9215 0.5401 0.4617; 0.2041 0.0418 0.4480; 0.7037 0.0423 0.4477; 0.4651 0.9540 0.3717; 0.9653 0.9544 0.3716; 0.2446 0.4553 0.3586; 0.7446 0.4557 0.3584; 0.0088 0.5320 0.2791; 0.5088 0.5324 0.2791; 0.2773 0.0441 0.2709; 0.7772 0.0441 0.2708", "N": "0.7319 0.2474 0.6873"}}, "run_times": ["a crystal's r²SCAN+rVV10 relaxation in VASP, with steps from PET-MAD (12 atoms): 473 s on 16 vCPUs (AMD EPYC).", "a search of the faces with the learned potential PET-MAD, 4 runs (36 to 72 atoms): 132 to 349 s each on 16 vCPUs (AMD EPYC, Intel Xeon).", "a film's r²SCAN+rVV10 relaxation in VASP, with steps from PET-MAD, 13 runs (36 to 72 atoms): 607 to 1,768 s each on 16 vCPUs (AMD EPYC, Intel Xeon).", "a search of the dopants' sites with the learned potential PET-MAD, 12 runs (72 atoms): 163 to 285 s each on 32 vCPUs (AMD EPYC, Intel Xeon).", "a search of the dopants' sites with the learned potential PET-MAD, 6 runs (72 atoms): 23 to 75 s each on 8 vCPUs (AMD EPYC, Intel Xeon).", "a film's single points in VASP, in r²SCAN+rVV10, r²SCAN, PBEsol and the LDA, with Bader's charges by critic2, 4 runs (72 atoms): 1,451 to 2,213 s each on 16 vCPUs (AMD EPYC, Intel Xeon).", "a film's one-shot HSE06 single point in VASP, after one in r²SCAN+rVV10, 4 runs (72 atoms): 907 to 1,237 s each on 16 vCPUs (AMD EPYC, Intel Xeon).", "a crystal's single points in VASP, in r²SCAN+rVV10, r²SCAN, PBEsol and the LDA, with Bader's charges by critic2 (24 atoms): 471 s on 8 vCPUs (AMD EPYC).", "a crystal's one-shot HSE06 single point in VASP, after one in r²SCAN+rVV10 (24 atoms): 163 s on 16 vCPUs (AMD EPYC).", "a molecule's r²SCAN+rVV10 relaxation in VASP, and its single points in the other functionals, 3 runs (2 to 4 atoms): 344 to 496 s each on 16 vCPUs (AMD EPYC, Intel Xeon)."]}